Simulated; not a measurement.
{"formula": "Cr4Si2O7Cl2", "space_group": "Pc", "property": "relaxed structure and formation energy", "method": {"name": "r²SCAN+U (U = 1 eV on Cr)", "program": "dft", "known_error": "On oxides and halides with a U in our tests, it missed measured formation enthalpies by 0.03 eV per atom and volumes by 1% on average. Its competing phases and elements may have used any of our builds. Put on one zero, their energies agreed within 0.13 meV per atom in nine of ten, but about one magnetic run in fifty ended in another state."}, "notes": ["A learned potential took the relaxation's first steps, and DFT finished it. No distortion of lower symmetry was looked for, except any that an order of spins or orbitals brings, so the crystal may be unstable against one.", "The hull is built from a list of measured and predicted phases of these elements, in the same method. Most of those were relaxed by a learned potential and then loosely by DFT, which in a few left the potential's cell as it was.", "The energies of the metals with a U, and of O₂, F₂ and Cl₂, each have a shift that is fitted to measured formation enthalpies.", "A label such as Cr1 counts that element's sites, in the structure's order.", "Our list of phases has no other structure of this formula, so none was compared.", "In our tests on oxides, the gap in r²SCAN with a U missed measured ones by 0.5 eV on average, and was about as often too wide as too narrow.", "r²SCAN+U can choose the wrong magnetic order, or give one to a crystal that really has none."], "caution": "Some of these results are doubtful; see the notes after them.", "values": {"formation_energy_eV_per_atom": -2.257, "energy_above_hull_meV_per_atom": 53, "band_gap_eV": 1.86, "gap_is_direct": false, "least_direct_gap_eV": 1.93, "density_g_per_cm3": 3.47, "volume_Å3_per_atom": 14.24, "magnetic_order": "ferrimagnetic", "kind_of_order_is_decided_in_this_method": true, "net_moment_μB_per_formula_unit": 0.0, "dimensions_of_bonding": 3, "is_polar": true, "nearest_neighbours_Å": {"Si–O": 1.61, "Cr–O": 1.96, "Cr–Cl": 2.4}, "neighbours": {"Cr1": "3 O (1 at 2.02, 1 at 2.05 and 1 at 2.09 Å) and 2 Cl at 2.55 and 2.70 Å", "Cr2": "3 O (1 at 1.99, 1 at 2.01 and 1 at 2.04 Å) and 2 Cl at 2.44 and 2.94 Å [distorted CrO₃Cl₂ square pyramid]", "Cr3": "5 O (3 at 1.98 to 2.17 and 2 at 2.58 to 2.69 Å) and 1 Cl at 2.42 Å", "Cr4": "4 O (1 at 1.96, 1 at 2.03 and 2 at 2.08 Å), 1 Cl at 2.77 Å and 3 Cr (1 at 2.96, 1 at 3.07 and 1 at 3.10 Å)", "Cr5": "4 O at 2.00 to 2.28 Å and 1 Cl at 2.76 Å", "Cr6": "4 O at 1.99 to 2.15 Å and 1 Cl at 2.68 Å [distorted CrO₄Cl square pyramid]", "Cr7": "3 O (1 at 2.00, 1 at 2.06 and 1 at 2.12 Å), 2 Cl at 2.40 and 2.79 Å and 2 Cr at 3.06 and 3.07 Å", "Cr8": "3 O (1 at 2.02 and 2 at 2.03 Å), 3 Cl (1 at 2.43, 1 at 2.92 and 1 at 3.19 Å), 1 Cr at 3.08 Å and 2 Si at 3.17 and 3.25 Å [1 more Cr at 3.24 Å]", "Si1, Si2, Si3 and Si4": "4 O at 1.61 to 1.68 Å [SiO₄ tetrahedron, angles 100 to 116°]", "O1, O2, O6, O7, O9, O10, O11, O13 and O14": "1 Si at 1.61 to 1.62 Å and 2 Cr at 1.96 to 2.06 Å", "O3": "2 Si at 1.64 and 1.66 Å (144° apart) and 1 Cr at 2.28 Å", "O4 and O8": "1 Si at 1.65 to 1.68 Å and 3 Cr at 2.08 to 2.17 Å", "O5": "1 Si at 1.64 Å and 3 Cr (1 at 2.00, 1 at 2.04 and 1 at 2.69 Å)", "O12": "2 Si at 1.63 Å (138° apart) and 1 Cr at 2.58 Å", "Cl1": "3 Cr (1 at 2.55, 1 at 2.77 and 1 at 2.94 Å)", "Cl2": "3 Cr (1 at 2.43, 1 at 2.76 and 1 at 2.79 Å)", "Cl3": "4 Cr at 2.40 to 3.19 Å", "Cl4": "3 Cr (1 at 2.42, 1 at 2.44 and 1 at 2.70 Å)"}, "shortest_distances_of_other_pairs_Å": {"Cr–Si": 2.83, "Si–Si": 3.04}, "lowest_mixture_of_other_formulas": [{"formula": "SiO2", "space_group": "P3_221", "share_of_atoms": 0.4, "formation_energy_eV_per_atom": -3.12, "structure_is_from": "the Materials Project"}, {"formula": "Cr2O3", "space_group": "R-3c", "share_of_atoms": 0.333, "formation_energy_eV_per_atom": -2.375, "structure_is_from": "the Materials Project"}, {"formula": "CrCl2", "space_group": "Cmc2_1", "share_of_atoms": 0.2, "formation_energy_eV_per_atom": -1.352, "structure_is_by_analogy": true}, {"formula": "Cr", "share_of_atoms": 0.067}], "energy_above_that_mixture_meV_per_atom": 53}, "structure": {"cell": {"a": 6.451, "b": 12.751, "c": 10.4, "beta": 92.67}, "sites": [["Cr", "2a", 0, 0.0364, 0], ["Cr", "2a", 0.0044, 0.2833, 0.4761], ["Cr", "2a", 0.3013, 0.0984, 0.3016], ["Cr", "2a", 0.3829, 0.13, 0.8031], ["Cr", "2a", 0.3477, 0.3591, 0.2814], ["Cr", "2a", 0.4056, 0.3723, 0.7859], ["Cr", "2a", 0.7275, 0.2322, 0.9733], ["Cr", "2a", 0.7399, 0.4591, 0.5887], ["Si", "2a", 0.2346, 0.2589, 0.0458], ["Si", "2a", 0.2463, 0.4951, 0.5275], ["Si", "2a", 0.511, 0.0037, 0.5454], ["Si", "2a", 0.5121, 0.2423, 0.536], ["O", "2a", 0.0289, 0.1962, -0.0014], ["O", "2a", 0.0391, 0.4285, 0.5493], ["O", "2a", 0.2051, 0.3839, 0.0787], ["O", "2a", 0.3063, 0.0246, 0.9457], ["O", "2a", 0.3123, 0.2759, 0.4422], ["O", "2a", 0.3193, 0.4966, 0.3801], ["O", "2a", 0.3313, 0.2185, 0.1835], ["O", "2a", 0.4059, 0.2539, 0.9331], ["O", "2a", 0.4555, -0.0044, 0.1945], ["O", "2a", 0.4344, 0.4546, 0.6244], ["O", "2a", 0.4536, 0.2425, 0.6848], ["O", "2a", 0.5621, 0.1214, 0.4957], ["O", "2a", 0.6975, 0.0751, 0.0134], ["O", "2a", 0.7089, 0.3148, 0.5084], ["Cl", "2a", 0.0081, 0.1118, 0.6647], ["Cl", "2a", 0.7386, 0.3669, 0.1847], ["Cl", "2a", 0.8107, 0.3864, 0.8536], ["Cl", "2a", 0.94, 0.1294, 0.3405]], "relaxed_in": "r²SCAN+U (U = 1 eV on Cr)", "before_relaxation": {"source": "a calculated one from the Materials Project", "space_group": "Pc", "cell": {"a": 6.51, "b": 12.957, "c": 10.646, "beta": 92.02}, "sites": [["Cr", "2a", 0, 0.0321, 0], ["Cr", "2a", 0.0052, 0.2759, 0.487], ["Cr", "2a", 0.334, 0.1137, 0.3136], ["Cr", "2a", 0.3659, 0.1281, 0.8057], ["Cr", "2a", 0.4004, 0.3621, 0.2928], ["Cr", "2a", 0.4034, 0.3728, 0.7953], ["Cr", "2a", 0.7334, 0.2329, 0.9875], ["Cr", "2a", 0.744, 0.4579, 0.5953], ["Si", "2a", 0.2425, 0.2606, 0.0534], ["Si", "2a", 0.2503, 0.4955, 0.5358], ["Si", "2a", 0.5069, 0.0014, 0.5516], ["Si", "2a", 0.5097, 0.2391, 0.5446], ["O", "2a", 0.0383, 0.1929, 0.0176], ["O", "2a", 0.0456, 0.4252, 0.5532], ["O", "2a", 0.195, 0.384, 0.074], ["O", "2a", 0.309, 0.0191, 0.9475], ["O", "2a", 0.3157, 0.2626, 0.441], ["O", "2a", 0.3408, 0.4937, 0.3938], ["O", "2a", 0.3585, 0.2281, 0.1864], ["O", "2a", 0.4099, 0.2522, 0.938], ["O", "2a", 0.4352, 0.0009, 0.1962], ["O", "2a", 0.4348, 0.4608, 0.6373], ["O", "2a", 0.4372, 0.2443, 0.6885], ["O", "2a", 0.5717, 0.1194, 0.5121], ["O", "2a", 0.6955, 0.0754, 0.018], ["O", "2a", 0.7035, 0.3136, 0.515], ["Cl", "2a", 0.0003, 0.1166, 0.6751], ["Cl", "2a", 0.7585, 0.3728, 0.1974], ["Cl", "2a", 0.8113, 0.3833, 0.8607], ["Cl", "2a", 0.9402, 0.1244, 0.3484]]}}, "notes_on_the_results": {"notes": ["Through its 3 to 5 O and 1 to 3 Cl, each Cr shares edges with 1 to 4 Cr and 0 to 2 Si, and corners with 0 to 5 Cr (Cr–O/Cl–Cr 94 to 136°) and 2 to 4 Si. Through their 4 O, Si1, Si3 and Si4 each share an edge with 1 Cr, and corners with 6 Cr and 1 Si (Si–O–Si 138 to 144°). Through its 4 O, Si2 shares corners with 7 Cr and 1 Si (Si–O–Si 144°).", "The formation energy is relative to Cr's fitted energy, diamond Si, O₂'s fitted energy and Cl₂'s fitted energy.", "The CrCl₂ in the mixture lies 4 meV per atom below a measured form, which is in space group Pnnm (COD 2310476).", "The relaxed crystal is itself among the listed phases, one from the Materials Project, and the Materials Project or the COD lists a sample in its space group.", "The lowest calculated mixture of competing phases rests on the fitted energy of Cr, with which that metal's compounds are usually off by 0.1 eV for each of its atoms, and seldom by over 0.3. Alloys and other metal-rich compounds of Cr are left out in r²SCAN+U, and one of them might lower the mixture.", "Occupations of the d shells' natural orbitals, out of 1 for each spin, with U = 1 eV on Cr: Cr1, majority 0.99 × 3, 0.96, 0.22 and minority 0.15, 0.07, 0.05, 0.04 × 2; Cr2, majority 0.99 × 3, 0.94, 0.24 and minority 0.17, 0.06, 0.05, 0.04 × 2; Cr3, majority 0.99 × 2, 0.98, 0.97, 0.22 and minority 0.15, 0.07, 0.06, 0.05, 0.04; Cr4, majority 0.99 × 2, 0.98, 0.94, 0.23 and minority 0.17, 0.08, 0.06, 0.05, 0.04. Other sites are left out.", "The electrons with a U may settle in several states, and this is the lowest that a search found in this cell.", "The band gap runs from the top of the valence bands at the zone-boundary point k = (0.5, 0.5, 0) in the spin of the positive moments to the bottom of the conduction bands at Γ in the other. The least direct gap within one spin lies at Γ. Here k is in the reciprocal axes of the conventional cell."]}, "run_times": {"relaxation_and_ground_state": ["The learned potential PET-OMat, first guess at the structure, which DFT may not use (60 atoms): 16 s on 4 vCPUs (Intel Xeon).", "r²SCAN+U single point, 89 runs (spin-polarised): from 18 s (60 atoms, 12 k-points, light settings) to 6.5 min (120 atoms, 24 k-points) on 16 vCPUs, summing to 87 min.", "r²SCAN+U search for the lowest filling of the orbitals, 2 runs (60 atoms, 4 k-points, spin-polarised, light settings): 38 s to 1.7 min each on 16 vCPUs.", "r²SCAN+U relaxation, 5 runs (spin-polarised): from 1.9 min (60 atoms, 12 k-points, 7 steps) to 4.3 min (120 atoms, 8 k-points, 9 steps) on 16 vCPUs (Intel Xeon), summing to 15 min.", "r²SCAN+U single point with band energies, 2 runs (60 atoms, 48 k-points, spin-polarised): 91 s (bands at 25 k-points) and 3.3 min (bands at 48 k-points) on 16 vCPUs.", "Together these used 29 vCPU-hours."]}}